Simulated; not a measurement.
{"formula": "Y3ScRh4", "space_group": "P4/mmm", "property": "optical response and colour of a metal", "method": {"name": "r²SCAN", "program": "dft", "known_error": "In our tests on 21 metals, its reflectance near 633 nm missed the measured one by 4 percentage points in the median, but by 19 to 28 in copper, TiN and AuAl₂, and in an earlier test by 38 in VN."}, "notes": ["The spectrum is that of independent particles, without local fields or spin–orbit coupling. The free electrons' damping isn't calculated, but taken as 0.1 eV. The transitions between bands are smeared by 0.1 eV, and their lifetimes, which would smooth peaks and dips, are left out.", "A reflectance is a flat surface's at normal incidence, and the colour is that of its mirror reflection in daylight. They and ε are means over polarisations. The film is free-standing and has that mean ε, and the sunlight is AM1.5G. The sphere is far smaller than the wavelength, and a value for a range is a mean over photon energy. The dip is the lowest clear local minimum from 390 to 750 nm, and its place is only rough.", "The lowest plasmon is taken as the first energy at which ε₁ rises through zero with an ε₂ under 2, or under 5 if that zero is sharp. The strongest peak of energy loss can lie far higher. Over 8 eV ε₁ often grazes zero, so the plasmon can be many eV wide, and another zero could have counted. Its energy hasn't been tested against measurement."], "values": {"unscreened_plasma_energy_of_free_electrons_eV": 4.78, "least_unscreened_plasma_energy_over_polarisations_eV": 4.7, "polarisation_of_plasmon_and_onset": "none, as they are those of the mean ε", "lowest_plasmon_eV": 10.9, "interband_onset_eV": null, "reflectance_percent": {"450 nm": 30, "550 nm": 43, "633 nm": 54, "650 nm": 56}, "permittivity_at_633_nm": {"ε1": -4.6, "ε2": 9.4}, "dip_in_reflectance": {"wavelength_nm": 450, "reflectance_percent": 30}, "interband_ε2": {"0.5 eV": 78, "0.75 eV": 42, "1 eV": 32, "1.25 eV": 20, "1.5 eV": 14, "2 eV": 9.0, "3 eV": 8.2, "5 eV": 9.8}, "plasmonic_quality_−ε1/ε2_at_633_nm": 0.49, "colour_CIELAB": {"L*": 72, "a*": 5, "b*": 16, "C*": 16}, "sunlight_absorbed_by_an_opaque_piece_percent": 40, "daylight_through_a_10_nm_film_percent": 45, "width_of_hyperbolic_range_eV": 0.0, "absorption_of_a_small_sphere_in_water_um2_per_um3": {"400 to 700 nm": 23, "700 to 1350 nm": 6.1}, "mean_interband_ε2_from_800_to_2500_nm": 33}, "structure": {"cell": {"a": 3.34, "c": 13.681}, "sites": [["Y", "1a", 0, 0, 0], ["Y", "2g", 0, 0, 0.2563], ["Sc", "1b", 0, 0, 0.5], ["Rh", "2h", 0.5, 0.5, 0.1287], ["Rh", "2h", 0.5, 0.5, 0.3875]], "relaxed_in": "r²SCAN", "starting_structure": "a calculated one from the Alexandria database"}, "ground_state": {"method": "r²SCAN", "program": "dft", "energy_above_hull_meV_per_atom": 21, "magnetic_order": "none"}, "notes_on_the_results": {"notes": ["The free electrons' plasma energy is 4.78 eV (4.7 across c and 4.9 along c). The mean ε₁ first rises through zero at 2.42 eV, but with an ε₂ of 7.6 that is too damped to count as a plasmon. The lowest zero that is sharp, or has little loss, is the plasmon at 10.90 eV.", "Up to 8 eV, the mean ε₂ of the transitions between bands has a local peak of 14 at 4.2 eV. It is already over 1 at 0.3 eV, the lowest energy that is looked at, so no onset is given. A clear window, in which it stays under 1 just above the plasmon, is looked for only where the plasmon lies under 5 eV.", "Between 0.5 and 5 eV, a small sphere of it in water absorbs with its most prominent peak at 2.41 eV, where its cross-section for each volume is 28 μm² per μm³ and ε is −0.43 + 7.4i for the polarisation that absorbs most. By 5 eV that cross-section has risen further, to 54. The sphere's plasmon needs ε₁ near −3.5 and a small ε₂."]}, "run_times": {"this_property": ["r²SCAN single point with independent-particle optics (8 atoms, 392 k-points, 142 bands, k·p interpolation between the k-points): 2.4 min on 4 vCPUs (AMD EPYC)."]}}